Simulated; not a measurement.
{"formula": "Pd5CdP", "space_group": "P4/mmm", "property": "surface energy and work function", "of": {"face": "(1 0 1)", "termination": "half a plane of Pd, with Pd at 0.68 Å and Pd at 1.03 Å beneath it as cut"}, "method": {"name": "r²SCAN on a slab", "program": "dft", "known_error": "In our r²SCAN tests, work functions were 0.2 eV too low on average and up to 0.7 (37 faces of 16 crystals), and five elements' mean surface energies within 21% of measurement; compounds' are untested."}, "notes": ["The surface stress is rough: in our test on one face of a metal, it went from 0.8 to 1.9 N/m with the mesh and the thickness.", "The cut leaves half of one plane on each side, and a face that ends in a whole plane can have very different values.", "The cut breaks 28.5 Pd–Pd (2.78 to 2.88 Å), 12.7 Pd–Cd (2.78 to 2.88 Å) and 6.3 Pd–P (2.41 Å) bonds per nm², for the two new faces together.", "The slab is bare and stoichiometric. A learned potential (PET-OMat) chose its cut and starting positions, from which r²SCAN relaxed it. A reconstruction may have been missed, and no other thickness was tried."], "values": {"surface_energy_J_per_m2": 1.45, "work_function_eV": 4.48, "tensile_surface_stress_averaged_over_directions_N_per_m": 1.3, "outer_atoms_move_out_from_slab_middle_A": {"Pd": -0.2}}, "structure": {"cell": {"a": 3.936, "c": 6.996}, "sites": [["Pd", "1a", 0, 0, 0], ["Pd", "4i", 0, 0.5, 0.3006], ["Cd", "1c", 0.5, 0.5, 0], ["P", "1b", 0, 0, 0.5]], "relaxed_in": "r²SCAN", "starting_structure": "a calculated one from the Materials Project", "slab": {"atoms": 56, "thickness_A": 13.7, "surface_cell": {"a": 7.87, "b": 8.03, "gamma": 90.0}}}, "ground_state": {"method": "r²SCAN", "program": "dft", "energy_above_hull_meV_per_atom": 0, "magnetic_order": "none"}, "notes_on_the_results": {"notes": ["Another cut of this face gives 1.46 J/m², as the mean of its two sides."]}, "run_times": {"this_property": ["The learned potential PET-OMat, first guess at the structure, which DFT may not use (7 atoms): 9 s on 4 vCPUs (AMD EPYC).", "The learned potential PET-OMat, screening and relaxations of candidate slabs, 3 runs (at most 112 atoms): from 34 s (1 face) to 2.9 min (13 faces) on 16 vCPUs, summing to 4.2 min.", "r²SCAN relaxation in a fixed cell, 5 runs (cell with vacuum): from 28 s (28 atoms, 49 k-points, 4 steps) to 91 s (56 atoms, 25 k-points, 5 steps) on 16 vCPUs (AMD EPYC), summing to 4.5 min.", "r²SCAN single point, 8 runs: from 18 s (14 atoms, 10×10×10 k-mesh) to 94 s (56 atoms, 56 k-points, cell with vacuum) on 16 vCPUs, summing to 6.3 min.", "r²SCAN single point, 2 runs (7 atoms): 22 s (1,904 k-points) and 31 s (1,862 k-points) on 4 vCPUs (AMD EPYC).", "Together these used 4.1 vCPU-hours.", "These runs were for 5 cuts of its faces together."]}}